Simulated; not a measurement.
{"formula": "Y4Rh2Ag", "space_group": "R-3m", "property": "orbital make-up of the electronic states", "method": {"name": "r²SCAN, with Löwdin's projections of the states", "program": "our DFT code", "known_error": "In our tests on 61 crystals, our DFT code and VASP agreed within 0.05 eV on a centre and 1 point on a share nine times in ten, but another choice of orbitals often changes a share by 10 to 60% of itself, and typically moves a centre by 0.1 eV, or by 0.3 for an early metal's d and 0.7 for a metal's p."}, "notes": ["Our DFT code projects the states on free atoms' orbitals, made orthogonal by Löwdin's method, and our own script averages over energy, so counts and shares are approximate.", "A shell's centre is the mean energy of the middle 80% of its filled states, over all its element's atoms, and its marks are the means around their 10% and 90% points. Its count includes its share of the bonds, so a formally empty shell has one too.", "Energies are from the Fermi level, and states are counted down to −12 eV, or −17 for Y 4d. A shell may have gaps between its marks, so its centre is a mean and needn't be a level. Weight in a distant band can pull a mark far out, and the centre too.", "Densities of states are of both spins, and are converged to about 5%, except beside narrow peaks and in dips. Those at the Fermi level are averaged over about 0.1 eV, so beside a steep edge they take in its tail.", "The rest of the states lies in shells that aren't named, such as most elements' outer s, or in no orbital, as between the atoms. Most metals' empty p shells aren't projected on, so their neighbours' counts and shares take in part of that weight.", "The d shell of Y is wide enough to take in part of the neighbours' states, so its weight in the filled states and at the Fermi level can be too high."], "values": {"filled_shells": {"Y 4d": {"electrons_per_atom": 2.0, "centre_eV": -2.01, "lower_mark_eV": -4.1, "upper_mark_eV": -0.3}, "Rh 4d": {"electrons_per_atom": 8.4, "centre_eV": -2.54, "lower_mark_eV": -3.1, "upper_mark_eV": -2.0}, "Ag 4d": {"electrons_per_atom": 9.7, "centre_eV": -5.61, "lower_mark_eV": -5.7, "upper_mark_eV": -5.2}}, "states_at_the_fermi_level_per_eV_per_atom": 0.67, "mean_states_per_eV_per_atom_in_ranges_from_the_fermi_level": {"−1.5 to 0 eV": 0.47, "−0.3 to 0 eV": 0.6, "0 to 0.3 eV": 0.75, "0 to 1.5 eV": 0.93}, "shares_at_the_fermi_level_percent": {"Y 4d": 64, "Rh 4d": 9, "Ag 4d": 2, "the rest": 25}, "states_at_the_fermi_level_per_eV_per_atom_of_its_element": {"Y 4d": 0.75, "Rh 4d": 0.22, "Ag 4d": 0.073}}, "structure": {"cell": {"a": 4.904, "c": 23.726}, "sites": [["Y", "6c", 0, 0, 0.1286], ["Y", "6c", 0, 0, 0.3792], ["Rh", "6c", 0, 0, 0.2512], ["Ag", "3a", 0, 0, 0]], "relaxed_in": "r²SCAN", "starting_structure": "a calculated one from the Alexandria database"}, "ground_state": {"method": "r²SCAN", "program": "our DFT code", "energy_above_hull_meV_per_atom": 52, "magnetic_order": "none"}, "notes_on_the_results": {"notes": ["Within 1.5 eV of the Fermi level the density of states, per eV and atom and averaged over about 0.1 eV, is highest (1.32) at +1.40 eV. Within 1.5 eV of the Fermi level it is lowest (0.28) at −0.80 eV."]}, "run_times": {"this_property": ["Our DFT code, r²SCAN single point with density of states (7 atoms, 9×9×9 k-mesh, 16×16×16 k-mesh for the density of states): 20 s on 16 vCPUs (AMD EPYC)."]}}